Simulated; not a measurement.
{"formula": "Sr2SiF8", "space_group": "C2/m", "property": "band gap under pressure", "method": {"name": "r²SCAN, from cells of slightly less and more volume with the shape and atoms relaxed, at 0 K", "program": "dft", "known_error": "In our tests of r²SCAN on nine mostly stiff crystals without moments, the gap's dE/d ln V was on average 1.0 eV from the measured one and its dE/dP 7 meV per GPa, though a soft crystal's error per GPa can be many times that."}, "notes": ["The remaining notes are on the crystal's structure and ground state.", "The gap of a halide in r²SCAN is typically 25 to 35% too narrow, by our tests."], "caution": "Some of these results are doubtful; see the notes after them.", "values": {"gap_slope_with_pressure_meV_per_GPa": 70.1, "gap_slope_with_log_volume_eV": -4.43, "least_direct_gap_slope_with_log_volume_eV": -4.43, "hydrostatic_bulk_modulus_GPa": 63.1}, "structure": {"cell": {"a": 9.675, "b": 7.339, "c": 4.643, "beta": 109.6}, "sites": [["Sr", "4i", 0.333, 0, 0.6467], ["Si", "2a", 0, 0, 0], ["F", "4i", 0.1063, 0, 0.7849], ["F", "4i", 0.4056, 0, 0.1954], ["F", "8j", 0.1106, 0.1637, 0.2301]], "relaxed_in": "r²SCAN", "starting_structure": "a calculated one from the Alexandria database"}, "ground_state": {"method": "r²SCAN", "program": "dft", "energy_above_hull_meV_per_atom": 37, "band_gap_eV": 7.59, "magnetic_order": "none"}, "notes_on_the_results": {"notes": ["With 2% less and more volume (steps of 0.02 in ln V), and the shape and atoms relaxed, the pressure changes by +1.34 and −1.18 GPa, which is a bulk modulus of 63.1 GPa. Each 1% of volume changes a by 0.28%, b by 0.48% and c by 0.26%, and the angles too.", "The r²SCAN gap changes by +90 meV when squeezed and by −87 meV when stretched, so dE/d ln V is −4.43 eV and dE/dP is 70.1 meV per GPa.", "The gap stays direct, so the least direct gap has nearly the same slope.", "In this method a strain lowers the structure's energy, so it is mechanically unstable, and these results are for it with its symmetry kept."]}, "run_times": {"this_property": ["r²SCAN relaxation in a fixed cell, 7 runs (11 atoms, 256 k-points): from 6 s (1 step) to 15 s (5 steps) on 16 vCPUs (AMD EPYC), summing to 77 s.", "r²SCAN single point with band energies, 3 runs (11 atoms): from 14 s (75 k-points, bands at 80 k-points) to 14 s (60 k-points, bands at 70 k-points) on 4 vCPUs (AMD EPYC), summing to 42 s.", "Together these used 23 vCPU-minutes."]}}